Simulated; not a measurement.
{"formula": "Bi4S3", "space_group": "R-3m", "property": "optical response and colour of a metal", "method": {"name": "r²SCAN+rVV10", "program": "dft", "known_error": "In our tests on 21 metals, its reflectance near 633 nm missed the measured one by 4 percentage points in the median, but by 19 to 28 in copper, TiN and AuAl₂, and in an earlier test by 38 in VN."}, "notes": ["The spectrum is that of independent particles, without local fields or spin–orbit coupling. The free electrons' damping isn't calculated, but taken as 0.1 eV. The transitions between bands are smeared by 0.1 eV, and their lifetimes, which would smooth peaks and dips, are left out.", "A reflectance is a flat surface's at normal incidence, and the colour is that of its mirror reflection in daylight. They and ε are means over polarisations. The film is free-standing and has that mean ε, and the sunlight is AM1.5G. The sphere is far smaller than the wavelength, and a value for a range is a mean over photon energy. The dip is the lowest clear local minimum from 390 to 750 nm, and its place is only rough.", "Local fields would change ε most for light polarised perpendicular to its layers.", "The lowest plasmon is taken as the first energy at which ε₁ rises through zero with an ε₂ under 2, or under 5 if that zero is sharp. The strongest peak of energy loss can lie far higher. Over 8 eV ε₁ often grazes zero, so the plasmon can be many eV wide, and another zero could have counted. Its energy hasn't been tested against measurement."], "caution": "The crystal's structure or ground state is in some doubt; see the notes after the results.", "structure": {"cell": {"a": 4.163, "c": 39.859}, "sites": [["Bi", "6c", 0, 0, 0.1442], ["Bi", "6c", 0, 0, 0.2892], ["S", "3a", 0, 0, 0], ["S", "6c", 0, 0, 0.412]], "relaxed_in": "r²SCAN+rVV10", "starting_structure": "a calculated one from the Open Quantum Materials Database"}, "values": {"unscreened_plasma_energy_of_free_electrons_eV": 1.59, "least_unscreened_plasma_energy_over_polarisations_eV": 0.85, "polarisation_of_plasmon_and_onset": "across c", "lowest_plasmon_eV": 16.88, "interband_onset_eV": null, "reflectance_percent": {"450 nm": 51, "550 nm": 41, "633 nm": 39, "650 nm": 39}, "permittivity_at_633_nm": {"ε1": 12, "ε2": 11}, "dip_in_reflectance": {"wavelength_nm": 650, "reflectance_percent": 39}, "interband_ε2": {"0.5 eV": 19, "0.75 eV": 18, "1 eV": 16, "1.25 eV": 14, "1.5 eV": 13, "2 eV": 11, "3 eV": 22, "5 eV": 5.9}, "colour_CIELAB": {"L*": 71, "a*": 1, "b*": -9, "C*": 9}, "sunlight_absorbed_by_an_opaque_piece_percent": 56, "daylight_through_a_10_nm_film_percent": 31, "width_of_hyperbolic_range_eV": 0.0, "absorption_of_a_small_sphere_in_water_um2_per_um3": {"400 to 700 nm": 7.1, "700 to 1350 nm": 4.6}, "mean_interband_ε2_from_800_to_2500_nm": 16}, "ground_state": {"method": "r²SCAN+rVV10", "program": "dft", "energy_above_hull_meV_per_atom": 42, "magnetic_order": "none"}, "notes_on_the_results": {"notes": ["The free electrons' plasma energy is 1.59 eV (1.8 across c and 0.9 along c). The plasmon is given for light polarised across c, where the crystal conducts best. That polarisation's ε₁ first rises through zero at 0.36 eV, but with an ε₂ of 33 that is too damped to count as a plasmon. The lowest zero that is sharp, or has little loss, is the plasmon at 16.88 eV. By axis, the lowest plasmons are: none under 8 eV (a zero at 0.36 eV is too damped) across c and 7.64 eV (a zero at 0.10 eV is too damped) along c.", "Up to 8 eV, the mean ε₂ of the transitions between bands has a local peak of 25 at 3.4 eV. For light polarised across c, the ε₂ of the transitions between bands is already over 1 at 0.3 eV, the lowest energy that is looked at, so no onset is given. A clear window, in which it stays under 1 just above the plasmon, is looked for only where the plasmon lies under 5 eV.", "At 633 nm, depending on the polarisation, it reflects 41% across c and 37% along c, a contrast of 4 points.", "The absorption of a small sphere of it in water has no strong, clear peak between 0.5 and 5 eV, but rises to 70 μm² per μm³ by 5 eV. The sphere's plasmon needs ε₁ near −3.5 and a small ε₂.", "From 7.64 eV to 8 eV, the highest that is looked at, ε₁ is negative for one polarisation and positive for another, and that is the widest of several such stretches. But to count as hyperbolic it has to be larger in size than ε₂ in both, and no such range is 0.05 eV wide. Within that stretch it comes nearest at 7.78 eV, where ε is −0.64 + 2.7i across c and 0.51 + 2.0i along c.", "The remaining notes are on the crystal's structure and ground state.", "Learned potentials relaxed some other structures of this formula and put them higher, and DFT didn't calculate them, so one may still be lower.", "Spin–orbit coupling takes the ground state's density of states at the Fermi level from 0.12 to 0.09 per eV per atom."]}, "run_times": {"this_property": ["r²SCAN+rVV10 single point with independent-particle optics (7 atoms, 392 k-points, 55 empty bands): 6.5 min on 4 vCPUs (AMD EPYC)."]}}